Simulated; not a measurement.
{"formula": "Zn3Fe3(AsO4)4", "space_group": "P2_1/c", "property": "orbital make-up of the electronic states", "method": {"name": "r²SCAN+U (U = 2.5 eV on Fe), with Löwdin's projections of the states", "program": "our DFT code", "known_error": "In our tests on eleven compounds of Cr to Ni, VASP's U, which acts on other orbitals than our DFT code's, gave the d states 1 to 9 points more of the valence edge, in one made the lowest empty state another band's, and moved the d states' centre up by up to 0.4 eV and the anion's p down by up to 0.6 in the five where those were compared, while another choice of orbitals often changes a share by 10 to 60% of itself."}, "notes": ["Our DFT code projects the states on free atoms' orbitals, made orthogonal by Löwdin's method, and our own script averages over energy, so counts and shares are approximate.", "A shell's centre is the mean energy of the middle 80% of its filled states, over all its element's atoms, and its marks are the means around their 10% and 90% points. Its count includes its share of the bonds, so a formally empty shell has one too.", "What a shell has below the lowest energy that is counted, as in the 2s bands of N, O and F, is left out, so its count can be short.", "In our tests against measurement (in arXiv:1505.05245 and arXiv:2007.11150), r²SCAN put the d states of Zn and Cd 1.6 to 3.2 eV too high.", "Energies are from the valence-band top, and states are counted down to −12 eV, or −17 for Zn 3d and As 4s. A shell may have gaps between its marks, so its centre is a mean and needn't be a level. Weight in a distant band can pull a mark far out, and the centre too.", "The U lowers the filled states of the shell that it acts on and raises the empty ones, so these figures depend on its size.", "The shares of the highest filled and the lowest empty state are means over any states that are degenerate with them. Those within 0.3 eV can differ, since a flatter band nearby can outweigh that state.", "The remaining notes are on the crystal's structure and ground state.", "In our tests on oxides, the gap in r²SCAN with a U missed measured ones by 0.5 eV on average, and was about as often too wide as too narrow.", "r²SCAN+U can choose the wrong magnetic order, or give one to a crystal that really has none."], "caution": "Some of these results are doubtful; see the notes after them.", "values": {"filled_shells": {"Zn 3d": {"electrons_per_atom": 9.9, "centre_eV": -5.57, "lower_mark_eV": -7.0, "upper_mark_eV": -3.5}, "Fe 3d": {"electrons_per_atom": 6.1, "centre_eV": -3.58, "lower_mark_eV": -6.3, "upper_mark_eV": -0.5}, "As 4s": {"electrons_per_atom": 0.5, "centre_eV": -10.28, "lower_mark_eV": -10.7, "upper_mark_eV": -7.5}, "As 4p": {"electrons_per_atom": 1.2, "centre_eV": -6.36, "lower_mark_eV": -7.7, "upper_mark_eV": -3.5}, "O 2p": {"electrons_per_atom": 5.1, "centre_eV": -4.26, "lower_mark_eV": -7.8, "upper_mark_eV": -2.0}}, "shares_within_0.3_eV_of_the_valence_band_top_percent": {"Fe 3d": 88, "O 2p": 9, "the rest": 1}, "shares_within_0.3_eV_of_the_conduction_band_bottom_percent": {"As 4s": 17, "O 2p": 14, "Fe 3d": 2, "As 4p": 1, "the rest": 66}, "shares_of_the_highest_filled_state_percent": {"Fe 3d": 86, "O 2p": 12, "the rest": 1}, "shares_of_the_lowest_empty_state_percent": {"As 4s": 17, "O 2p": 11, "Fe 3d": 2, "the rest": 70}}, "structure": {"cell": {"a": 8.365, "b": 5.245, "c": 15.768, "beta": 109.29}, "sites": [["Zn", "2a", 0, 0, 0], ["Zn", "4e", 0.288, 0.0864, 0.277], ["Fe", "2d", 0.5, 0, 0.5], ["Fe", "4e", 0.2135, 0.5368, 0.377], ["As", "4e", 0.0351, -0.0003, 0.6454], ["As", "4e", 0.4164, 0.523, 0.606], ["O", "4e", 0.0022, 0.6839, 0.6234], ["O", "4e", 0.0869, 0.1776, 0.5717], ["O", "4e", 0.1523, 0.5982, 0.8412], ["O", "4e", 0.1874, 0.0662, 0.7461], ["O", "4e", 0.2501, 0.5906, 0.5139], ["O", "4e", 0.3874, 0.5861, 0.7028], ["O", "4e", 0.4261, 0.2378, 0.898], ["O", "4e", 0.5154, 0.2469, 0.5997]], "relaxed_in": "r²SCAN+U (U = 2.5 eV on Fe)", "starting_structure": "a calculated one from the Materials Project"}, "ground_state": {"method": "r²SCAN+U", "program": "our DFT code", "energy_above_hull_meV_per_atom": 48, "magnetic_order": "antiferromagnetic", "kind_of_order_is_decided_in_this_method": false}, "notes_on_the_results": {"notes": ["The rest of the states lies in shells that aren't named, such as most elements' outer s, or in no orbital, as between the atoms. At the conduction-band bottom it is so large that the named shells are a poor description. Most metals' empty p shells aren't projected on, so their neighbours' counts and shares take in part of that weight.", "The remaining notes are on the crystal's structure and ground state.", "The magnetic order is undecided, since the lowest states are too close to rank with confidence.", "The electrons with a U may settle in several states, and this is the lowest that a search found in this cell."]}, "run_times": {"this_property": ["Our DFT code, r²SCAN+U single point with density of states (52 atoms, 45 k-points, 308-point k-mesh for the density of states, spin-polarised): 12 min on 16 vCPUs (AMD EPYC)."]}}